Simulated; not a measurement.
{"formula": "CeGa2Al2", "space_group": "I4/mmm", "property": "plasma frequency and Fermi velocity", "method": {"name": "r²SCAN", "program": "The DFT code and BoltzTraP2 26.3.1", "known_error": "In our tests on 28 metals, its plasma frequencies missed the measured ones by 13% in the median and were mostly too high, most of all in the magnets Fe and FeSn, at 1.7 and 2.6 times the measured."}, "notes": ["BoltzTraP2 interpolated the bands from 4730 irreducible k-points. The sums over the Fermi surface are at 300 K, without spin–orbit coupling. The plasma frequency is Drude's, unscreened. All electrons are taken to have one mean free path λ, which isn't calculated. Correlations that make electrons heavier are left out.", "These are the figures of the magnetic order that is given, and can change much with that order.", "Where Ce's 4f states lie at the Fermi level, their correlation can make the real velocity and plasma frequency far lower.", "The remaining notes are on the crystal's structure and ground state.", "r²SCAN leaves the 4f electron of trivalent Ce at the Fermi level, which can make an insulator a metal. A partly filled 4f shell has several states in r²SCAN, and a calculation can end in one that is up to 0.1 eV per atom above the lowest.", "r²SCAN can give a metal moments that are too large, or that the real one lacks, and can choose the wrong order."], "caution": "The crystal's structure or ground state is in some doubt; see the notes after the results.", "structure": {"cell": {"a": 4.216, "c": 11.129}, "sites": [["Ce", "2a", 0, 0, 0], ["Ga", "4e", 0, 0, 0.3871], ["Al", "4d", 0, 0.5, 0.25]], "relaxed_in": "r²SCAN", "starting_structure": "a calculated one from the Materials Project"}, "values": {"plasma_frequency_eV": 4.95, "rms_fermi_velocity_1e5_m_per_s": 6.02, "resistivity_times_mean_free_path_1e-16_ohm_m2": 12.8, "lowest_plasma_frequency_eV": 4.57, "highest_plasma_frequency_eV": 5.62, "resistivity_times_mean_free_path_along_best_axis_1e-16_ohm_m2": 10.1, "resistivity_times_mean_free_path_along_worst_axis_1e-16_ohm_m2": 14.9, "spin_polarisation_of_current_percent": -7}, "ground_state": {"method": "r²SCAN", "program": "dft", "energy_above_hull_meV_per_atom": 0, "magnetic_order": "ferromagnetic", "kind_of_order_is_decided_in_this_method": false}, "notes_on_the_results": {"notes": ["The plasma frequency is 4.57 eV in the ab plane and 5.62 along c, with a root mean square of 4.95.", "The resistivity times λ is 14.9 × 10⁻¹⁶ Ω m² in the ab plane and 10.1 along c, with a harmonic mean of 12.8.", "The mean plasma frequency is 3.38 eV for the majority spin and 3.62 eV for the minority spin, which add in squares. In these sums the two spins have 0.27 and 0.24 states per eV and atom, with root-mean-square velocities of 5.68 and 6.37 × 10⁵ m/s. With one relaxation time, the current's spin polarisation is 7%, in favour of the minority spin.", "The remaining notes are on the crystal's structure and ground state.", "The magnetic order is undecided, since the lowest states are too close to rank with confidence.", "A distortion to a lower symmetry strains the crystal by up to 0.2%, which is averaged out in the structure that is given."]}, "run_times": {"this_property": ["r²SCAN single point with band energies, 17 runs (5 atoms, 864 k-points, spin-polarised): from 2.0 min (bands at 213 k-points) to 4.1 min (bands at 1,577 k-points) on 16 vCPUs (AMD EPYC), summing to 50 min.", "BoltzTraP2, band interpolation and Boltzmann transport, 3 runs (5 atoms, 10 bands): from 19 s (213 irreducible k-points) to 29 s (1,602 irreducible k-points) on 4 vCPUs (AMD EPYC), summing to 68 s.", "BoltzTraP2, band interpolation and Boltzmann transport (5 atoms, 10 bands, 4,730 irreducible k-points): 64 s on 32 vCPUs (Intel Xeon).", "Together these used 14 vCPU-hours."]}}